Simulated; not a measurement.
{"formula": "Pb6(Te2O6)(TeO3)2Br4", "space_group": "C2/m", "property": "phonon spectrum", "method": {"name": "harmonic phonons by finite displacements in r²SCAN", "program": "Our DFT code for the forces and phonopy 4.13 for the interpolation, with our own scripts for the force constants and sums", "known_error": "In our tests of r²SCAN, 11 of 136 crystals with a measured structure had an imaginary mode, and in 7 crystals whose lowest mode was at 20i to 73i cm⁻¹, VASP's lay within 9 cm⁻¹ of it."}, "notes": ["The force constants are from frozen waves at 6 distinct wavevectors, on a superlattice that is at least 11 Å across.", "The LO–TO splitting is from Born charges and ε∞ found by perturbation theory in our DFT code with r²SCAN.", "The optical frequencies at Γ are without the shift of the longitudinal modes.", "The zone's boundary is listed only where a wave doubles the cell.", "The dispersion's lines are in the reciprocal axes of the conventional cell, and run from Γ up to the wave that doubles the primitive cell. A point with * is interpolated, which is least sure for the lowest branches, and can make a real mode imaginary. At ζ = 0 the longitudinal modes have their shift for that direction.", "A negative frequency is an imaginary one.", "Wavevectors q are in the reciprocal axes of the conventional cell.", "The vibrations are calculated without spin–orbit coupling, which can shift them with such heavy atoms.", "The remaining notes are on the crystal's structure and ground state.", "The gap in r²SCAN is typically 20 to 30% too narrow, by our tests.", "With spin–orbit coupling a gap in r²SCAN is usually too narrow, so it needn't be nearer the real one than the gap without."], "caution": "Some of these results are doubtful; see the notes after them.", "values": {"has_imaginary_modes": true, "most_imaginary_frequency_cm-1": -19, "most_imaginary_at": "q = (1, 0, 0)", "highest_frequency_cm-1": 759, "optical_frequencies_at_gamma_cm-1": [23, 27, 29, 35, 45, 49, 51, 54, 54, 58, 58, 61, 62, 65, 66, 66, 67, 69, 74, 75, 77, 78, 79, 79, 79, 84, 84, 89, 92, 95, 98, 105, 108, 117, 118, 130, 135, 140, 147, 155, 165, 177, 187, 196, 198, 204, 221, 228, 238, 278, 298, 310, 315, 318, 319, 350, 372, 390, 394, 403, 410, 431, 484, 506, 522, 528, 587, 628, 630, 635, 645, 674, 692, 742, 746], "highest_longitudinal_frequency_at_gamma_cm-1": 759, "frequencies_at_zone_boundary_cm-1": {"q = (1, 0, 0)": [-19, 23, 26, 30, 30, 36, 38, 39, 45, 51, 54, 56, 59, 59, 60, 61, 65, 66, 67, 68, 71, 71, 71, 76, 79, 82, 83, 86, 87, 87, 93, 93, 94, 100, 104, 114, 114, 125, 136, 140, 142, 145, 164, 171, 176, 179, 192, 203, 217, 220, 224, 231, 278, 302, 307, 318, 324, 329, 346, 360, 403, 415, 423, 424, 431, 484, 514, 522, 527, 590, 628, 630, 634, 650, 678, 696, 743, 745], "q = (0, 0, 1/2)": [-6, 16, 25, 25, 27, 37, 38, 43, 43, 51, 52, 52, 56, 59, 62, 62, 65, 66, 67, 71, 71, 73, 75, 76, 77, 80, 81, 82, 82, 89, 90, 91, 94, 98, 105, 108, 114, 131, 136, 141, 142, 143, 160, 172, 176, 179, 193, 215, 218, 221, 225, 228, 278, 303, 308, 318, 323, 343, 354, 376, 389, 391, 403, 423, 431, 484, 522, 527, 527, 588, 628, 630, 635, 658, 671, 706, 743, 759], "q = (1, 0, 1/2)": [-5, 18, 25, 27, 34, 36, 40, 43, 44, 48, 52, 54, 55, 60, 63, 64, 64, 66, 67, 68, 70, 76, 76, 76, 80, 80, 82, 86, 89, 91, 92, 92, 94, 103, 107, 110, 116, 120, 130, 136, 142, 150, 155, 165, 177, 188, 196, 199, 204, 221, 228, 241, 278, 298, 310, 318, 318, 319, 341, 366, 403, 406, 415, 432, 445, 484, 505, 522, 528, 587, 628, 630, 638, 654, 672, 694, 742, 749], "q = (1/2, 1/2, 0)": [18, 38, 40, 42, 44, 45, 48, 48, 49, 51, 57, 58, 58, 60, 62, 63, 68, 69, 71, 72, 72, 73, 74, 76, 76, 81, 83, 84, 85, 87, 88, 94, 100, 104, 108, 110, 113, 122, 130, 136, 149, 153, 154, 181, 193, 194, 220, 222, 230, 232, 246, 249, 306, 312, 318, 318, 324, 326, 336, 363, 372, 380, 412, 417, 448, 480, 494, 551, 554, 583, 629, 642, 661, 663, 666, 672, 739, 740], "q = (1/2, 1/2, 1/2)": [21, 39, 41, 42, 45, 46, 47, 49, 49, 50, 56, 56, 57, 61, 62, 64, 66, 68, 69, 71, 72, 73, 73, 74, 76, 78, 81, 84, 87, 89, 92, 95, 99, 103, 104, 112, 114, 121, 134, 135, 149, 152, 154, 181, 192, 194, 220, 222, 230, 233, 245, 247, 305, 311, 319, 320, 324, 326, 337, 363, 372, 381, 412, 417, 447, 480, 494, 551, 553, 583, 628, 642, 661, 663, 668, 668, 740, 741]}, "dispersion_cm-1": {"(ζ, 0, 0)": {"ζ = 0": [0, 0, 0, 23, 27, 29, 35, 45, 49, 51, 54, 54, 57, 59, 61, 62, 65, 66, 67, 69, 74, 75, 77, 78, 79, 79, 79, 83, 84, 89, 92, 95, 95, 99, 105, 109, 117, 130, 134, 135, 140, 148, 155, 165, 177, 196, 198, 200, 204, 221, 228, 239, 278, 298, 310, 315, 319, 331, 350, 372, 394, 403, 406, 431, 440, 484, 522, 528, 531, 587, 628, 630, 635, 646, 674, 705, 742, 746], "ζ = 1/2*": [-14, 16, 23, 27, 30, 30, 36, 42, 47, 49, 53, 57, 57, 60, 60, 64, 66, 66, 67, 69, 70, 72, 73, 79, 79, 82, 83, 83, 86, 87, 92, 93, 95, 100, 103, 112, 115, 129, 133, 138, 142, 146, 160, 166, 178, 186, 193, 204, 211, 221, 225, 235, 278, 300, 309, 318, 318, 333, 345, 368, 401, 403, 415, 431, 435, 484, 522, 522, 527, 588, 628, 630, 634, 648, 676, 701, 743, 746], "ζ = 1": [-19, 23, 26, 30, 30, 36, 38, 39, 45, 51, 54, 56, 59, 59, 60, 61, 65, 66, 67, 68, 71, 71, 71, 76, 79, 82, 83, 86, 87, 87, 93, 93, 94, 100, 104, 114, 114, 125, 136, 140, 142, 145, 164, 171, 176, 179, 192, 203, 217, 220, 224, 231, 278, 302, 307, 318, 324, 329, 346, 360, 403, 415, 423, 424, 431, 484, 514, 522, 527, 590, 628, 630, 634, 650, 678, 696, 743, 745]}, "(0, ζ, 0)": {"ζ = 0": [0, 0, 0, 23, 29, 35, 45, 47, 49, 51, 54, 54, 57, 58, 61, 62, 65, 66, 67, 69, 74, 75, 76, 77, 79, 79, 79, 82, 84, 89, 92, 93, 95, 98, 105, 108, 118, 128, 130, 135, 147, 149, 155, 177, 187, 196, 198, 200, 210, 221, 228, 238, 278, 301, 311, 315, 318, 319, 350, 372, 390, 394, 410, 426, 431, 484, 506, 528, 543, 587, 630, 635, 645, 664, 674, 692, 742, 746], "ζ = 1/2*": [18, 39, 39, 42, 43, 46, 48, 49, 49, 50, 58, 58, 58, 59, 62, 63, 67, 69, 70, 71, 72, 74, 76, 77, 78, 78, 84, 84, 84, 86, 86, 95, 99, 105, 109, 110, 114, 120, 133, 134, 150, 151, 154, 181, 193, 194, 219, 223, 226, 236, 246, 247, 305, 313, 318, 321, 323, 324, 336, 362, 372, 380, 411, 417, 448, 480, 494, 551, 554, 583, 629, 642, 662, 663, 666, 672, 739, 740], "ζ = 1": [-19, 23, 26, 30, 30, 36, 38, 39, 45, 51, 54, 56, 59, 59, 60, 61, 65, 66, 67, 68, 71, 71, 71, 76, 79, 82, 83, 86, 87, 87, 93, 93, 94, 100, 104, 114, 114, 125, 136, 140, 142, 145, 164, 171, 176, 179, 192, 203, 217, 220, 224, 231, 278, 302, 307, 318, 324, 329, 346, 360, 403, 415, 423, 424, 431, 484, 514, 522, 527, 590, 628, 630, 634, 650, 678, 696, 743, 745]}, "(0, 0, ζ)": {"ζ = 0": [0, 0, 0, 23, 27, 29, 35, 45, 51, 52, 54, 54, 57, 58, 61, 62, 65, 66, 66, 69, 73, 74, 75, 78, 78, 79, 79, 81, 84, 89, 92, 93, 95, 98, 105, 108, 117, 130, 135, 140, 140, 147, 155, 165, 177, 196, 198, 202, 204, 221, 228, 241, 278, 298, 310, 315, 319, 350, 351, 372, 394, 394, 403, 420, 431, 484, 522, 528, 529, 587, 628, 630, 635, 659, 674, 708, 742, 759], "ζ = 1/4*": [-4, 10, 25, 27, 27, 30, 30, 46, 47, 50, 52, 53, 57, 58, 62, 63, 65, 66, 67, 69, 73, 74, 75, 77, 77, 80, 80, 82, 85, 87, 91, 92, 94, 98, 105, 109, 115, 133, 133, 141, 141, 145, 158, 167, 178, 187, 195, 209, 211, 221, 225, 236, 278, 300, 309, 318, 318, 347, 352, 374, 391, 393, 403, 422, 431, 484, 522, 528, 528, 587, 628, 630, 635, 659, 672, 707, 743, 759], "ζ = 1/2": [-6, 16, 25, 25, 27, 37, 38, 43, 43, 51, 52, 52, 56, 59, 62, 62, 65, 66, 67, 71, 71, 73, 75, 76, 77, 80, 81, 82, 82, 89, 90, 91, 94, 98, 105, 108, 114, 131, 136, 141, 142, 143, 160, 172, 176, 179, 193, 215, 218, 221, 225, 228, 278, 303, 308, 318, 323, 343, 354, 376, 389, 391, 403, 423, 431, 484, 522, 527, 527, 588, 628, 630, 635, 658, 671, 706, 743, 759]}}, "density_of_states": {"bin_width_cm-1": 40, "percent_of_modes": [6, 27, 15, 8, 5, 6, 1, 5, 4, 3, 4, 1, 2, 3, 1, 2, 5, 1, 3], "percent_imaginary": 0.1}, "mean_frequency_cm-1": null, "zero_point_energy_meV_per_atom": null, "vibrational_entropy_J_per_K_mol_atoms": null, "isochoric_heat_capacity_J_per_K_mol_atoms": null}, "structure": {"cell": {"a": 17.074, "b": 5.701, "c": 11.133, "beta": 105.06}, "sites": [["Pb", "4i", 0.0253, 0, 0.2002], ["Pb", "4i", 0.2572, 0, 0.208], ["Pb", "4i", 0.3349, 0, 0.6112], ["Te", "4i", 0.1307, 0, 0.5823], ["Te", "4i", 0.3996, 0, 0.9484], ["Br", "4i", 0.182, 0, 0.8989], ["Br", "4i", 0.461, 0, 0.3074], ["O", "4g", 0, 0.287, 0], ["O", "4i", 0.1158, 0, 0.4102], ["O", "8j", 0.1313, 0.2688, 0.184], ["O", "8j", 0.2105, 0.2375, 0.6131]], "relaxed_in": "r²SCAN", "starting_structure": "a measured one from the Crystallography Open Database"}, "ground_state": {"method": "r²SCAN", "program": "our DFT code", "energy_above_hull_meV_per_atom": 0, "magnetic_order": "none"}, "notes_on_the_results": {"notes": ["There are imaginary modes at 3 of the 6 wavevectors that were calculated. The lowest calculated mode is 19i cm⁻¹ at the zone-boundary point q = (1, 0, 0). It has 36% of its kinetic energy on Te, 33% on O, 17% on Pb and 14% on Br. O moves furthest. So the crystal would probably distort at 0 K, unless zero-point motion prevents it. Heat can make such a structure stable, which harmonic phonons can't show.", "The sums over the modes don't count as values, since they need every mode to be real. With every imaginary mode, which is 0.1% of all, taken as a real one of the same size, the sums over the zone give a mean frequency of 230 cm⁻¹, a zero-point energy of 42.8 meV per atom, and at 298 K an entropy of 35.0 and a heat capacity of 21.5 J/(K·mol of atoms). The lowest gap in the spectrum runs from 255 to 278 cm⁻¹."]}, "run_times": {"this_property": ["Our DFT code, r²SCAN single point, 199 runs: from 10 s (26 atoms, 48 k-points) to 87 s (52 atoms, 24 k-points) on 16 vCPUs, summing to 1.9 h.", "Our DFT code, r²SCAN DFPT permittivity and Born charges with their ground state (26 atoms, 25 k-points, further k-points of its own for the field's response): 25 s on 16 vCPUs (AMD EPYC).", "phonopy, phonon spectrum and thermal properties from given force constants (26 atoms): 8 s on 4 vCPUs (AMD EPYC).", "phonopy, phonon density of states from given force constants (26 atoms): 4 s on 4 vCPUs (AMD EPYC).", "phonopy, phonon dispersion from given force constants (26 atoms): 1 s on 4 vCPUs (AMD EPYC).", "Together these used 30 vCPU-hours."]}}